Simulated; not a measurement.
{"material": "amorphous SiO₂/largely crystalline HfO₂ with an oxide layer of Pb", "family": "dipole layers between amorphous silica and largely crystalline hafnia", "design": {"dopant": "Pb", "codopant": null, "share": 50}, "added_cations_1e14_per_cm2": {"Pb": 7.26}, "method": "Learned potentials made this structure. NEP89 quenched the two films, and PET-MAD relaxed them, and then, with every mass set to 25 u, melted the middle of the stack at 5000 K, held it at 3200 K for 4.5 ps, cooled it to 1400 K in 9 ps and then to 100 K, and relaxed it. r²SCAN at 500 eV (PAW, Γ point, dipole correction) then relaxed it for up to 12 steps, towards 0.12 eV/Å. Atoms tagged 0 stayed where the potentials put them, and those tagged 2 moved as one body. The undoped stacks' and crystalline oxides' values were calculated beforehand in the DFT code, with the same PAW files. A threshold shift is the vacuum step of a blank, which is the same stack with a layer of HfO₂, less this stack's.", "check_against_measurements": "This method missed its check: for six elements, differences between mean shifts were 0.32 V off, where 0.25 was allowed and predicting no change gives 0.44. That supports a large change's direction, and not its size. The other quantities are unchecked. No measured shift was compared for Pb.", "limits": "There is no silicon channel, gate metal or fixed charge, and the layer was put at the interface by hand. The potentials have no explicit long-range electrostatics. PET-MAD's energies favour large dipoles more than r²SCAN's do, so it probably exaggerates differences between layers. The slab's free faces can set its gap. The melt's height is fixed by an assumed volume for each oxide, which the added thickness mostly repeats.", "note": "This is one small glass. Its step scatters from glass to glass by 0.6 to 1.2 V, depending on the layer, so only the mean of many is a prediction. A state's shares are as the DFT code divides it among the atoms, and another division would give other shares.", "zero_of_the_shifts": "The blank only adds HfO₂ to HfO₂, which should shift nothing, yet its vacuum step lies 0.26 ± 0.05 V from that of the stack with no layer, for an unknown cause. So the zero of these shifts is unsure by about that much, and those from the blank were mostly more negative than the measured ones.", "threshold_shift_of_all_cells_V": {"mean": -0.876, "standard_error": 0.071, "cells": 128, "mean_from_the_stack_with_no_layer": -0.611}, "r2SCAN": {"vacuum_step_hafnia_less_silica_eV": -0.564, "slab_gap_eV": 2.709, "highest_filled_state_shares": {"O": 0.8, "Si": 0.0, "Hf": 0.02, "Pb": 0.17}, "lowest_empty_state_shares": {"O": 0.32, "Si": 0.0, "Hf": 0.03, "Pb": 0.65}, "threshold_shift_V": -0.405, "largest_force_left_eV_per_angstrom": 0.099, "dopants": {"Pb": {"effective_coordination_number": 3.22, "oxygen_bond_angstrom": 2.3, "share_of_its_oxygens_on_Si": 0.25, "share_of_its_oxygens_on_Hf": 0.75}}, "Si_O_Si_bridges": 46, "oxygens_on_one_Si": 4, "O_O_bonds": 0}, "structure_from_the_learned_potentials": {"cell_angstrom": [10.5, 10.5, 30.0], "elements": "O O O Si O O Si O O Si Si Si O O Si Si O Si O Si O Si Si Si O O Si O Si O O O Si Si O O Si O O Si O O Si O O O O O O O O O O Si O Si Si O O Si O O O O O O O O Si O O O O Hf Hf O O O O O O O O Hf Hf O O Hf O O O Hf O O O O Hf Hf O O O O Hf O Hf O O O Hf O Hf Hf O O O O O Hf Hf Hf O O O Hf Hf O O Hf O Hf O O O Hf O Hf O O O O Hf O Hf O O O Pb O O Pb Pb Pb Pb O Pb O Pb O Pb O", "tags": "0110111100111100010000100000110111010111101111010000110011100111100010102121122122212112121111111122221112222122121112211221221112222211211222111111111111111111", "positions_angstrom": [[9.99, 1.163, 5.461], [6.627, 1.303, 10.786], [5.256, 10.324, 12.319], [6.334, 0.602, 7.251], [10.16, 8.223, 9.407], [7.642, 5.478, 12.461], [8.206, 4.028, 11.962], [0.429, 9.25, 11.569], [8.33, 4.993, 7.953], [7.31, 4.896, 9.218], [0.008, 1.676, 9.326], [4.118, 8.893, 9.722], [8.356, 9.714, 10.723], [0.634, 2.72, 10.352], [10.016, 8.405, 7.842], [2.273, 7.023, 7.071], [2.165, 5.665, 6.173], [7.52, 6.817, 11.551], [5.89, 4.426, 8.537], [10.462, 2.546, 6.25], [2.137, 4.033, 8.242], [7.879, 7.685, 6.028], [3.66, 3.653, 11.662], [8.198, 4.75, 6.337], [9.816, 9.944, 7.341], [5.176, 10.099, 6.699], [4.969, 8.501, 6.921], [7.59, 0.715, 6.232], [5.891, 3.368, 13.72], [7.112, 6.326, 10.042], [8.616, 7.689, 7.465], [4.193, 2.175, 11.231], [0.745, 3.936, 11.367], [9.612, 8.686, 10.839], [2.608, 6.528, 8.596], [7.879, 3.904, 10.372], [9.007, 10.452, 6.016], [2.109, 3.648, 12.256], [3.597, 4.661, 10.379], [7.747, 0.5, 9.952], [2.572, 0.127, 11.795], [3.49, 7.952, 6.476], [5.165, 8.635, 12.454], [9.022, 7.411, 11.61], [8.957, 1.496, 9.699], [5.184, 0.528, 19.066], [8.546, 9.016, 5.264], [9.832, 4.018, 12.179], [6.987, 0.029, 8.616], [0.841, 7.789, 7.12], [8.214, 6.169, 5.494], [1.482, 3.083, 5.889], [4.458, 8.112, 11.096], [5.092, 0.857, 11.021], [6.249, 7.796, 6.183], [5.566, 3.624, 7.138], [2.365, 5.148, 9.414], [6.59, 7.855, 12.376], [0.885, 0.361, 9.573], [2.477, 4.132, 6.657], [10.492, 2.224, 7.833], [7.305, 3.051, 12.887], [4.589, 10.458, 9.788], [2.499, 8.967, 9.689], [4.386, 8.546, 13.844], [5.664, 2.043, 7.451], [4.088, 3.887, 6.51], [4.992, 8.235, 8.51], [1.642, 9.953, 10.695], [6.736, 4.058, 6.09], [1.073, 5.24, 10.426], [9.41, 3.754, 5.907], [3.579, 0.4, 22.722], [9.086, 0.412, 20.638], [2.166, 5.657, 23.207], [5.271, 3.837, 19.007], [2.377, 9.21, 21.056], [8.787, 2.158, 24.687], [8.789, 9.154, 24.688], [4.926, 5.916, 20.314], [1.051, 0.407, 22.922], [6.302, 3.908, 22.922], [0.729, 9.158, 24.734], [6.589, 5.562, 18.984], [10.083, 0.406, 24.314], [7.774, 3.748, 19.201], [2.565, 7.73, 18.899], [2.167, 9.157, 23.208], [7.666, 2.081, 21.104], [8.788, 5.658, 24.689], [2.419, 0.467, 19.072], [9.111, 3.936, 20.672], [7.441, 7.483, 19.161], [10.177, 5.61, 20.425], [2.475, 5.642, 21.06], [10.141, 7.67, 18.836], [3.571, 7.377, 20.62], [6.376, 2.133, 19.465], [8.83, 7.401, 22.73], [3.537, 9.155, 24.68], [8.831, 0.402, 22.731], [0.728, 2.158, 24.735], [1.107, 9.225, 19.26], [5.275, 6.04, 17.445], [8.652, 3.345, 17.203], [6.303, 0.409, 22.922], [3.578, 3.904, 22.724], [1.05, 3.907, 22.919], [4.83, 7.407, 24.309], [10.284, 3.376, 18.519], [7.419, 9.158, 23.215], [2.165, 2.158, 23.207], [4.877, 8.985, 20.494], [5.976, 2.157, 24.735], [7.693, 5.633, 21.02], [6.658, 2.456, 17.23], [10.232, 2.225, 20.938], [4.83, 0.406, 24.308], [10.083, 3.906, 24.313], [1.194, 2.133, 19.529], [2.426, 2.105, 21.125], [1.052, 7.406, 22.921], [6.304, 7.408, 22.924], [3.834, 4.021, 20.547], [4.83, 3.907, 24.308], [5.977, 5.657, 24.736], [7.693, 9.2, 21.063], [6.438, 9.359, 19.276], [0.625, 9.32, 17.086], [7.417, 2.158, 23.214], [3.536, 2.155, 24.678], [3.537, 5.658, 24.679], [0.73, 5.656, 24.734], [10.083, 7.406, 24.313], [6.088, 9.052, 17.319], [8.969, 7.4, 20.577], [3.58, 7.403, 22.722], [4.897, 2.219, 20.885], [2.508, 3.676, 19.066], [8.828, 3.905, 22.731], [7.418, 5.658, 23.216], [5.977, 9.159, 24.735], [3.792, 0.414, 20.581], [7.739, 0.431, 19.098], [9.228, 4.06, 15.501], [5.32, 1.998, 14.355], [3.386, 0.18, 13.82], [6.202, 4.424, 14.923], [7.915, 5.349, 17.385], [4.735, 3.887, 16.698], [9.096, 8.354, 17.078], [0.6, 0.917, 16.527], [1.09, 5.585, 18.631], [4.747, 4.11, 12.77], [4.329, 7.877, 16.694], [10.206, 9.153, 20.788], [6.853, 0.702, 15.844], [10.45, 0.52, 19.038], [7.993, 5.787, 15.151], [9.008, 1.365, 16.453]]}, "structure_after_r2SCAN": {"cell_angstrom": [10.5, 10.5, 30.0], "elements": "O O O Si O O Si O O Si Si Si O O Si Si O Si O Si O Si Si Si O O Si O Si O O O Si Si O O Si O O Si O O Si O O O O O O O O O O Si O Si Si O O Si O O O O O O O O Si O O O O Hf Hf O O O O O O O O Hf Hf O O Hf O O O Hf O O O O Hf Hf O O O O Hf O Hf O O O Hf O Hf Hf O O O O O Hf Hf Hf O O O Hf Hf O O Hf O Hf O O O Hf O Hf O O O O Hf O Hf O O O Pb O O Pb Pb Pb Pb O Pb O Pb O Pb O", "tags": "0110111100111100010000100000110111010111101111010000110011100111100010102121122122212112121111111122221112222122121112211221221112222211211222111111111111111111", "positions_angstrom": [[9.99, 1.163, 5.461], [6.643, 1.301, 10.78], [5.286, 10.314, 12.312], [6.334, 0.602, 7.251], [10.164, 8.228, 9.403], [7.673, 5.475, 12.458], [8.216, 4.017, 11.968], [0.407, 9.291, 11.56], [8.33, 4.993, 7.953], [7.31, 4.896, 9.218], [0.046, 1.663, 9.326], [4.135, 8.881, 9.744], [8.321, 9.67, 10.716], [0.662, 2.714, 10.347], [10.016, 8.405, 7.842], [2.273, 7.023, 7.071], [2.165, 5.665, 6.173], [7.548, 6.809, 11.551], [5.89, 4.426, 8.537], [10.462, 2.546, 6.25], [2.137, 4.033, 8.242], [7.879, 7.685, 6.028], [3.672, 3.65, 11.644], [8.198, 4.75, 6.337], [9.816, 9.944, 7.341], [5.176, 10.099, 6.699], [4.969, 8.501, 6.921], [7.59, 0.715, 6.232], [5.876, 3.376, 13.694], [7.125, 6.323, 10.043], [8.616, 7.689, 7.465], [4.202, 2.166, 11.227], [0.758, 3.925, 11.368], [9.609, 8.684, 10.835], [2.608, 6.528, 8.596], [7.888, 3.903, 10.37], [9.007, 10.452, 6.016], [2.127, 3.646, 12.251], [3.6, 4.65, 10.356], [7.755, 0.481, 9.955], [2.575, 0.123, 11.842], [3.49, 7.952, 6.476], [5.208, 8.632, 12.463], [9.056, 7.394, 11.603], [9.004, 1.434, 9.716], [5.033, 0.673, 19.057], [8.546, 9.016, 5.264], [9.844, 3.98, 12.177], [6.987, 0.029, 8.616], [0.841, 7.789, 7.12], [8.214, 6.169, 5.494], [1.482, 3.083, 5.889], [4.508, 8.099, 11.105], [5.109, 0.854, 11.03], [6.249, 7.796, 6.183], [5.566, 3.624, 7.138], [2.362, 5.145, 9.413], [6.636, 7.856, 12.384], [0.963, 0.368, 9.556], [2.477, 4.132, 6.657], [10.492, 2.224, 7.833], [7.304, 3.05, 12.889], [4.592, 10.449, 9.805], [2.516, 8.937, 9.748], [4.438, 8.55, 13.856], [5.664, 2.043, 7.451], [4.088, 3.887, 6.51], [4.992, 8.235, 8.51], [1.663, 9.959, 10.722], [6.736, 4.058, 6.09], [1.073, 5.232, 10.425], [9.41, 3.754, 5.907], [3.434, 0.563, 22.698], [8.931, 0.56, 20.602], [2.022, 5.82, 23.183], [5.116, 3.984, 18.992], [2.219, 9.371, 21.021], [8.642, 2.321, 24.662], [8.644, 9.317, 24.663], [4.765, 6.099, 20.243], [0.906, 0.57, 22.897], [6.158, 4.071, 22.898], [0.584, 9.321, 24.709], [6.449, 5.706, 18.95], [9.938, 0.569, 24.29], [7.628, 3.896, 19.173], [2.417, 7.884, 18.862], [2.022, 9.32, 23.183], [7.524, 2.237, 21.072], [8.643, 5.821, 24.665], [2.271, 0.632, 19.041], [8.955, 4.089, 20.654], [7.298, 7.627, 19.145], [10.022, 5.76, 20.38], [2.328, 5.803, 21.034], [10.0, 7.83, 18.801], [3.412, 7.536, 20.598], [6.223, 2.28, 19.448], [8.686, 7.564, 22.705], [3.392, 9.317, 24.656], [8.686, 0.565, 22.706], [0.584, 2.321, 24.71], [0.97, 9.385, 19.23], [5.127, 6.121, 17.383], [8.511, 3.503, 17.165], [6.158, 0.572, 22.897], [3.433, 4.067, 22.699], [0.905, 4.07, 22.895], [4.686, 7.57, 24.284], [10.133, 3.517, 18.458], [7.274, 9.321, 23.19], [2.021, 2.321, 23.182], [4.72, 9.139, 20.493], [5.832, 2.32, 24.711], [7.545, 5.78, 20.994], [6.503, 2.589, 17.236], [10.086, 2.382, 20.906], [4.685, 0.569, 24.283], [9.938, 4.069, 24.289], [1.042, 2.293, 19.501], [2.274, 2.272, 21.092], [0.907, 7.569, 22.896], [6.159, 7.571, 22.899], [3.674, 4.183, 20.517], [4.686, 4.069, 24.284], [5.832, 5.819, 24.712], [7.544, 9.357, 21.035], [6.275, 9.488, 19.27], [0.516, 9.478, 17.05], [7.272, 2.321, 23.189], [3.391, 2.318, 24.653], [3.393, 5.821, 24.654], [0.586, 5.819, 24.709], [9.938, 7.569, 24.288], [5.868, 9.134, 17.337], [8.824, 7.553, 20.548], [3.435, 7.565, 22.698], [4.745, 2.376, 20.864], [2.348, 3.84, 19.037], [8.683, 4.068, 22.706], [7.273, 5.82, 23.191], [5.832, 9.322, 24.71], [3.638, 0.572, 20.556], [7.586, 0.556, 19.053], [9.144, 4.272, 15.511], [5.26, 2.006, 14.284], [3.446, 0.191, 13.872], [6.156, 4.417, 14.913], [7.761, 5.504, 17.36], [4.598, 3.989, 16.668], [8.999, 8.519, 17.025], [0.456, 1.09, 16.537], [0.928, 5.737, 18.56], [4.775, 4.141, 12.715], [4.144, 7.946, 16.664], [10.059, 9.312, 20.754], [6.738, 0.782, 15.929], [10.296, 0.676, 18.985], [7.816, 5.936, 15.133], [8.855, 1.526, 16.416]]}, "run_times": ["melt and quench of 2 cells with the learned potential PET-MAD, 64 runs (160 atoms): 1,930 to 5,071 s each on 4 vCPUs (AMD EPYC, Intel Xeon).", "r²SCAN relaxation, 128 runs (160 atoms): 90 to 915 s each on 16 vCPUs (AMD EPYC, Intel Xeon).", "HSE06 single point, 4 runs (160 atoms): 415 to 471 s each on 16 vCPUs (AMD EPYC)."]}